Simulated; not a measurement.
{"formula": "La3Ta2N6", "space_group": "I4/mmm", "property": "electric field gradients and quadrupole couplings", "method": {"name": "r²SCAN", "program": "dft", "known_error": "In our tests on 74 crystals, 83 quadrupole couplings of various elements lay typically 10% from the measured ones, and within 25% four times in five, though small ones can be far off."}, "notes": ["The gradients are for atoms at rest. Vzz is the tensor's principal value of largest size. A coupling is the size of eQVzz/h, for the isotope's tabulated quadrupole moment Q (Stone, IAEA, INDC(NDS)-0833, 2021). A site's number counts its element's sites in the structure's order.", "Spin–orbit coupling is left out, which can move the gradients at and beside Ta. In our tests it moved some heavy elements' by next to nothing, and Bi's in Bi₂Se₃ by over half."], "caution": "Some of these results are doubtful; see the notes after them.", "values": {"sites": {"La1": {"Vzz_1e21_V_per_m2": -3.49, "asymmetry": 0.0, "isotope": "139La", "quadrupole_coupling_size_MHz": 17.4, "highest_NQR_line_MHz": 3.72}, "La2": {"Vzz_1e21_V_per_m2": -14.2, "asymmetry": 0.0, "isotope": "139La", "quadrupole_coupling_size_MHz": 70.9, "highest_NQR_line_MHz": 15.2}, "Ta": {"Vzz_1e21_V_per_m2": 37.8, "asymmetry": 0.0, "isotope": "181Ta", "quadrupole_coupling_size_MHz": 2897, "highest_NQR_line_MHz": 621}, "N1": {"Vzz_1e21_V_per_m2": -2.85, "asymmetry": 0.0, "Vzz_axis": "along c (towards a neighbouring Ta)", "isotope": "14N", "quadrupole_coupling_size_MHz": 1.41, "highest_NQR_line_MHz": 1.06}, "N2": {"Vzz_1e21_V_per_m2": 2.26, "asymmetry": 0.57, "Vzz_axis": "along c", "isotope": "14N", "quadrupole_coupling_size_MHz": 1.12, "highest_NQR_line_MHz": 0.998}}}, "structure": {"cell": {"a": 4.07, "c": 20.177}, "sites": [["La", "2a", 0, 0, 0], ["La", "4e", 0, 0, 0.1805], ["Ta", "4e", 0, 0, 0.3988], ["N", "4e", 0, 0, 0.3024], ["N", "8g", 0, 0.5, 0.0861]], "relaxed_in": "r²SCAN", "starting_structure": "a measured one from the Crystallography Open Database"}, "ground_state": {"method": "r²SCAN", "program": "dft", "energy_above_hull_meV_per_atom": 0, "magnetic_order": "none"}, "notes_on_the_results": {"notes": ["By Löwdin's projections, N1's p orbital along the axis of Vzz holds 1.40 electrons, and the two across it 1.37 each on average; N2's p orbital along the axis of Vzz holds 1.37 electrons, and the two across it 1.42 each on average. These counts move charge from anions to cations, so they compare only between sites with like neighbours, and to about 0.03 electron. So small an imbalance says little about the gradient.", "At La1, La2 and Ta, a coarser mesh of k-points may change the gradient by up to a quarter, or by 0.04 × 10²¹ V/m² where it is small."]}, "run_times": {"this_property": ["r²SCAN single point with electric field gradients (11 atoms, 1,152 k-points): 10 s on 16 vCPUs (AMD EPYC).", "r²SCAN single point with electric field gradients (11 atoms, 576 k-points): 9 s on 4 vCPUs (AMD EPYC).", "r²SCAN single point (11 atoms, 576 k-points): 18 s on 4 vCPUs (Intel Xeon).", "Together these used 4.5 vCPU-minutes."]}}